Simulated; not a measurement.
{"formula": "CoGeO3", "space_group": "C2/c", "property": "relaxed structure and formation energy", "method": {"name": "r²SCAN+U (U = 2.3 eV on Co)", "program": "dft", "known_error": "On oxides and halides with a U in our tests, it missed measured formation enthalpies by 0.03 eV per atom and volumes by 1% on average."}, "notes": ["A learned potential took the relaxation's first steps, and DFT finished it. No distortion of lower symmetry was looked for, except any that an order of spins or orbitals brings, so the crystal may be unstable against one.", "The hull is built from a list of measured and predicted phases of these elements, in the same method. Most of those were relaxed by a learned potential and then loosely by DFT, which in a few left the potential's cell as it was.", "The energies of the metals with a U, and of O₂, F₂ and Cl₂, each have a shift that is fitted to measured formation enthalpies.", "A label such as Co1 counts that element's sites, in the structure's order.", "The formation energy is relative to Co's fitted energy, diamond Ge and O₂'s fitted energy.", "A real form can lie above another if it is made at high pressure or temperature. DFT can also misrank two forms, as r²SCAN puts rutile above anatase, and hcp Co above bcc.", "Its gap is called direct or indirect in the zone of the magnetic cell, which is twice as large as the crystal's primitive cell and folds its bands.", "In our tests on oxides, the gap in r²SCAN with a U missed measured ones by 0.5 eV on average, and was about as often too wide as too narrow.", "r²SCAN+U can choose the wrong magnetic order, or give one to a crystal that really has none."], "caution": "Some of these results are doubtful; see the notes after them.", "values": {"formation_energy_eV_per_atom": -1.673, "energy_above_hull_meV_per_atom": 12, "band_gap_eV": 2.15, "gap_is_direct": true, "least_direct_gap_eV": 2.15, "density_g_per_cm3": 5.38, "volume_Å3_per_atom": 11.09, "magnetic_order": "antiferromagnetic", "kind_of_order_is_decided_in_this_method": true, "net_moment_μB_per_formula_unit": 0.0, "dimensions_of_bonding": 3, "is_polar": false, "nearest_neighbours_Å": {"Ge–O": 1.72, "Co–O": 2.02}, "neighbours": {"Co1": "6 O (2 at 2.06, 2 at 2.09 and 2 at 2.15 Å) [CoO₆ octahedron, angles 79 to 96°]", "Co2": "6 O (2 at 2.02, 2 at 2.12 and 2 at 2.25 Å) [CoO₆ octahedron, uneven bonds, angles 81 to 98°]", "Ge": "4 O (1 at 1.72, 1 at 1.75 and 2 at 1.80 Å) [GeO₄ tetrahedron, angles 105 to 118°]", "O1": "1 Ge at 1.72 Å and 2 Co at 2.02 and 2.06 Å", "O2": "1 Ge at 1.75 Å and 3 Co (1 at 2.09, 1 at 2.12 and 1 at 2.15 Å)", "O3": "2 Ge at 1.80 Å (119° apart) and 1 Co at 2.25 Å"}, "shortest_distances_of_other_pairs_Å": {"Co–Co": 3.05, "Ge–Ge": 3.1, "Co–Ge": 3.3}, "lowest_mixture_of_other_formulas": [{"formula": "Co2GeO4", "space_group": "Fd-3m", "share_of_atoms": 0.7, "formation_energy_eV_per_atom": -1.586, "structure_is_from": "the Materials Project"}, {"formula": "GeO2", "space_group": "P4_2/mnm", "share_of_atoms": 0.3, "formation_energy_eV_per_atom": -1.917, "structure_is_from": "the Materials Project"}], "energy_above_that_mixture_meV_per_atom": 12}, "measured": ["Measured at an unlisted temperature: a = 9.692 Å, b = 9.018 Å, c = 5.181 Å and β = 101.17° (Peacor, Zeitschrift für Kristallographie 126, 299, 1968; COD 8104260). The relaxed volume is 0.1% smaller. In the measured cell, the relaxed fractional coordinates put every atom within 0.04 Å of its measured place.", "The measured magnetic order is antiferromagnetic, at 3 K, by neutron diffraction, on a twinned single crystal (Guo et al., arXiv:2109.07367, 2021).", "The measured Néel temperature is about 33.5 K, by magnetic susceptibility, on a single crystal (Zhao et al., arXiv:2103.14505, 2021).", "A real order can be non-collinear, or repeat over a longer distance than any of the few arrangements that are calculated.", "Measured: volume 11.11 Å³/atom (diffraction)."], "structure": {"cell": {"a": 9.636, "b": 9.051, "c": 5.184, "beta": 101.16}, "sites": [["Co", "4e", 0, 0.0923, 0.25], ["Co", "4e", 0, 0.7309, 0.25], ["Ge", "8f", 0.1983, 0.4063, 0.2873], ["O", "8f", 0.1175, 0.2564, 0.1177], ["O", "8f", 0.1173, 0.0908, 0.6349], ["O", "8f", 0.1389, 0.4326, 0.593]], "relaxed_in": "r²SCAN+U (U = 2.3 eV on Co)", "before_relaxation": {"source": "a measured one from the Crystallography Open Database", "space_group": "C2/c", "cell": {"a": 9.692, "b": 9.018, "c": 5.181, "beta": 101.17}, "sites": [["Co", "4e", 0, 0.0923, 0.25], ["Co", "4e", 0, 0.7306, 0.25], ["Ge", "8f", 0.2, 0.4061, 0.2847], ["O", "8f", 0.1169, 0.2579, 0.1112], ["O", "8f", 0.1187, 0.0926, 0.6351], ["O", "8f", 0.1412, 0.4335, 0.5901]]}}, "notes_on_the_results": {"notes": ["One compound that might be among its lowest competing phases, Co₂₉Ge₁₃O₅₆ (from the Materials Project, space group R3, with 98 atoms in its primitive cell), went uncalculated, so the energy above the hull may be too low.", "Another structure of this formula, one built by analogy with a form of MnGeO₃, in space group R-3, lies 8 meV per atom below the crystal. That structure has a formation energy of −1.681 eV per atom and 9.9 Å³ per atom, and is listed with 10 atoms in its primitive cell. On its own mesh of k-points, that structure's gap is 3.1 eV in r²SCAN+U (a full calculation may find another magnetic order, and a gap that differs by about 1 eV).", "The relaxed crystal is itself among the listed phases, one from the Materials Project, and the Materials Project or the COD lists a sample in its space group.", "Occupations of the d shells' natural orbitals, out of 1 for each spin, with U = 2.3 eV on Co: Co1, majority 1.00 × 3, 0.99 × 2 and minority 0.99 × 2, 0.11 × 2, 0.03; Co2, majority 1.00 × 3, 0.99 × 2 and minority 0.99 × 2, 0.12, 0.09, 0.04.", "The electrons with a U may settle in several states, and this is the lowest that a search found in this cell."]}, "run_times": {"relaxation_and_ground_state": ["r²SCAN+U single point, 13 runs: from 11 s (20 atoms, 48 k-points, light settings) to 4.0 min (20 atoms, 48 k-points, spin-polarised) on 4 vCPUs (AMD EPYC), summing to 12 min.", "r²SCAN+U single point, 20 runs (spin-polarised): from 9 s (40 atoms, 24 k-points, light settings) to 75 s (40 atoms, 96 k-points) on 16 vCPUs, summing to 7.7 min.", "r²SCAN+U search for the lowest filling of the orbitals, 3 runs (spin-polarised, light settings): from 31 s (40 atoms, 6 k-points) to 4.2 min (20 atoms, 12 k-points) on 4 vCPUs (AMD EPYC), summing to 6.3 min.", "r²SCAN+U relaxation, 2 runs (20 atoms, 48 k-points, spin-polarised): 39 s (5 steps) and 58 s (8 steps) on 16 vCPUs (AMD EPYC).", "r²SCAN+U single point with band energies, 2 runs (40 atoms, 96 k-points, spin-polarised): 93 s (bands at 10 k-points) and 2.0 min (bands at 46 k-points) on 16 vCPUs (Intel Xeon).", "Together these used 4.6 vCPU-hours."]}}